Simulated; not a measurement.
{"formula": "NaTlP2O6", "space_group": "C2/c", "property": "band gap", "method": {"name": "HSE06, without phonons or spin–orbit coupling, but for the values that name the coupling", "program": "dft", "known_error": "In our tests on 56 compounds of Tl, Pb or Bi, HSE06 without spin–orbit coupling missed the measured gap by 0.5 eV on average, and was usually too wide."}, "notes": ["HSE06's band edges were sought on its k-mesh, at points where the ground state's bands lie at or near their edges, and where its own levels pointed to a narrower gap. So a place that symmetry doesn't fix is usually taken from those bands, and is only rough.", "The change that spin–orbit coupling makes to the gap is from HSE06 made self-consistent with it.", "In our tests on 16 gaps under 4 eV, HSE06 with the coupling was 0.2 eV narrower than measured on average, and it can be 1 eV narrower in an ionic crystal.", "Coordinates of k are in the reciprocal axes of the conventional cell."], "values": {"band_gap_eV": 5.37, "gap_type": "indirect", "valence_top_at": "near k = (0.45, 0, −0.45)", "conduction_bottom_at": "near k = (0.65, 0, −0.01)", "least_direct_gap_eV": 5.76, "least_direct_gap_at": "near k = (0.84, 0, −0.44)", "band_gap_with_spin_orbit_eV": 5.19, "least_direct_gap_with_spin_orbit_eV": 5.47}, "structure": {"cell": {"a": 10.845, "b": 11.933, "c": 4.613, "beta": 92.45}, "sites": [["Na", "4e", 0, 0.1715, 0.25], ["Tl", "4e", 0, 0.6163, 0.25], ["P", "8f", 0.213, 0.0767, 0.7451], ["O", "8f", 0.1282, 0.1687, 0.6558], ["O", "8f", 0.1508, 0.4087, 0.2578], ["O", "8f", 0.1723, 0.0366, 0.0633]], "relaxed_in": "r²SCAN", "starting_structure": "a calculated one from the Alexandria database"}, "ground_state": {"method": "r²SCAN", "program": "dft", "energy_above_hull_meV_per_atom": 56, "band_gap_eV": 4.64, "band_gap_with_spin_orbit_eV": 4.45, "magnetic_order": "none"}, "run_times": {"this_property": ["HSE06 single point with band energies, 2 runs (20 atoms): 15 s (12 k-points, bands at 4 k-points) and 28 s (16 k-points, bands at 5 k-points) on 16 vCPUs (Intel Xeon).", "HSE06+SOC single point with band energies (20 atoms, 12 k-points, bands at 4 k-points): 94 s on 16 vCPUs (Intel Xeon).", "Together these used 37 vCPU-minutes."]}}